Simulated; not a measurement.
{"formula": "Mg2NiCuGa4", "space_group": "Amm2", "property": "electric field gradients and quadrupole couplings", "method": {"name": "r²SCAN", "program": "our DFT code", "known_error": "In our tests on 74 crystals, 83 quadrupole couplings of various elements lay typically 10% from the measured ones, and within 25% four times in five, though small ones can be far off."}, "notes": ["The gradients are for atoms at rest. Vzz is the tensor's principal value of largest size. A coupling is the size of eQVzz/h, for the isotope's tabulated quadrupole moment Q (Stone, IAEA, INDC(NDS)-0833, 2021). A site's number counts its element's sites in the structure's order.", "The gradient at Ni is less sure than the known error says. In our repeats of gradients over 0.3 × 10²¹ V/m² that passed our other checks, our DFT code's and VASP's sizes differed by over a quarter at 17 of 48 sites of Ni and 12 of 44 of Ir, against 4% of all others."], "caution": "Some of these results are doubtful; see the notes after them.", "values": {"sites": {"Mg1": {"Vzz_1e21_V_per_m2": 1.64, "asymmetry": 0.94, "isotope": "25Mg", "quadrupole_coupling_size_MHz": 7.88, "highest_NQR_line_MHz": 2.1}, "Mg2": {"Vzz_1e21_V_per_m2": 1.25, "asymmetry": 0.99, "isotope": "25Mg", "quadrupole_coupling_size_MHz": 6.0, "highest_NQR_line_MHz": 1.59}, "Ni": {"Vzz_1e21_V_per_m2": 1.13, "asymmetry": 0.89, "isotope": "61Ni", "quadrupole_coupling_size_MHz": 4.42, "highest_NQR_line_MHz": 2.48}, "Cu": {"Vzz_1e21_V_per_m2": -1.2, "asymmetry": 0.73, "Vzz_axis": "along b", "isotope": "63Cu", "quadrupole_coupling_size_MHz": 6.36, "highest_NQR_line_MHz": 3.45}, "Ga1": {"Vzz_1e21_V_per_m2": 5.23, "asymmetry": 0.19, "isotope": "69Ga", "quadrupole_coupling_size_MHz": 21.6, "highest_NQR_line_MHz": 10.9}, "Ga2": {"Vzz_1e21_V_per_m2": -3.45, "asymmetry": 0.87, "isotope": "69Ga", "quadrupole_coupling_size_MHz": 14.3, "highest_NQR_line_MHz": 7.98}}}, "structure": {"cell": {"a": 6.828, "b": 3.955, "c": 9.201}, "sites": [["Mg", "2a", 0, 0, 0], ["Mg", "2b", 0.5, 0, 0.1385], ["Ni", "2a", 0, 0, 0.2847], ["Cu", "2b", 0.5, 0, 0.8524], ["Ga", "4c", 0.1921, 0, 0.7091], ["Ga", "4c", 0.2993, 0, 0.4276]], "relaxed_in": "r²SCAN", "starting_structure": "a calculated one from the Open Quantum Materials Database"}, "ground_state": {"method": "r²SCAN", "program": "our DFT code", "energy_above_hull_meV_per_atom": 2, "magnetic_order": "none"}, "notes_on_the_results": {"notes": ["At Cu, a coarser mesh of k-points changes the gradient by 5%.", "By Löwdin's projections, Cu's d orbitals hold 9.72 electrons, and dxy + dx²−y² − (dxz + dyz)/2 − dz² is +0.01, with z along the axis of Vzz. These counts move charge from anions to cations, so they compare only between sites with like neighbours, and to about 0.03 electron. A positive imbalance makes Vzz more positive, but uneven p orbitals, which aren't counted, often outweigh it.", "At Mg1, Mg2, Ni, Ga1 and Ga2, a coarser mesh of k-points may change the gradient by up to a quarter, or by 0.04 × 10²¹ V/m² where it is small.", "Where the asymmetry is near 1, Vzz's sign and axis say little."]}, "run_times": {"this_property": ["Our DFT code, r²SCAN single point with electric field gradients, 2 runs (8 atoms): 22 s (1,470 k-points) and 45 s (3,240 k-points) on 16 vCPUs (AMD EPYC).", "Our DFT code, r²SCAN single point (8 atoms, 800 k-points): 66 s on 4 vCPUs (AMD EPYC).", "Together these used 22 vCPU-minutes."]}}